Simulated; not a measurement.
{"formula": "Sc4GaAlO", "space_group": "Cmcm", "property": "electric field gradients and quadrupole couplings", "method": {"name": "r²SCAN", "program": "dft", "known_error": "In our tests on 74 crystals, 83 quadrupole couplings of various elements lay typically 10% from the measured ones, and within 25% four times in five, though small ones can be far off."}, "notes": ["The gradients are for atoms at rest. Vzz is the tensor's principal value of largest size. A coupling is the size of eQVzz/h, for the isotope's tabulated quadrupole moment Q (Stone, IAEA, INDC(NDS)-0833, 2021). A site's number counts its element's sites in the structure's order."], "caution": "Some of these results are doubtful; see the notes after them.", "structure": {"cell": {"a": 5.985, "b": 14.797, "c": 5.985}, "sites": [["Sc", "4c", 0, 0.0816, 0.25], ["Sc", "4c", 0, 0.4121, 0.25], ["Sc", "8d", 0.25, 0.25, 0], ["Ga", "4c", 0, 0.8859, 0.25], ["Al", "4c", 0, 0.61, 0.25], ["O", "4c", 0, 0.2503, 0.25]], "relaxed_in": "r²SCAN", "starting_structure": "a calculated one from the Alexandria database"}, "values": {"sites": {"Sc1": {"Vzz_1e21_V_per_m2": 0.87, "asymmetry": 0.62, "isotope": "45Sc", "quadrupole_coupling_size_MHz": 4.65, "highest_NQR_line_MHz": 0.957}, "Sc2": {"Vzz_1e21_V_per_m2": 0.33, "asymmetry": 0.9, "isotope": "45Sc", "quadrupole_coupling_size_MHz": 1.75, "highest_NQR_line_MHz": 0.342}, "Sc3": {"Vzz_1e21_V_per_m2": -3.0, "asymmetry": 0.35, "isotope": "45Sc", "quadrupole_coupling_size_MHz": 16.0, "highest_NQR_line_MHz": 3.38}, "Ga": {"Vzz_1e21_V_per_m2": -1.82, "asymmetry": 0.01, "isotope": "69Ga", "quadrupole_coupling_size_MHz": 7.53, "highest_NQR_line_MHz": 3.77}, "Al": {"Vzz_1e21_V_per_m2": -0.47, "asymmetry": 0.04, "Vzz_axis": "along b (towards a neighbouring Sc)", "isotope": "27Al", "quadrupole_coupling_size_MHz": 1.68, "highest_NQR_line_MHz": 0.503}, "O": {"Vzz_1e21_V_per_m2": 3.51, "asymmetry": 0.01, "isotope": "17O", "quadrupole_coupling_size_MHz": 2.17, "highest_NQR_line_MHz": 0.652}}}, "ground_state": {"method": "r²SCAN", "program": "dft", "energy_above_hull_meV_per_atom": 87, "magnetic_order": "none"}, "notes_on_the_results": {"notes": ["By Löwdin's projections, Al's p orbital along the axis of Vzz holds 1.00 electrons, and the two across it 0.95 each on average. These counts move charge from anions to cations, so they compare only between sites with like neighbours, and to about 0.03 electron. In our tests an imbalance of under 0.2 electron followed the gradient poorly.", "At Sc1, Sc2, Sc3, Ga and O, a coarser mesh of k-points may change the gradient by up to a quarter, or by 0.04 × 10²¹ V/m² where it is small.", "Where the asymmetry is near 1, Vzz's sign and axis say little."]}, "run_times": {"this_property": ["r²SCAN single point with electric field gradients, 2 runs (14 atoms): 13 s (420 k-points) and 26 s (864 k-points) on 16 vCPUs (Intel Xeon).", "r²SCAN single point (14 atoms, 420 k-points): 10 s on 16 vCPUs (AMD EPYC).", "Together these used 13 vCPU-minutes."]}}